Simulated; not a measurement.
{"formula": "Ag2GeO3", "space_group": "Cmc2_1", "property": "surface energy and band edges", "of": {"face": "(1 1 0)", "termination": "Ag, with O at 0.18 Å beneath it as cut"}, "method": {"name": "r²SCAN on a slab, with HSE06 for the band edges that are marked so", "program": "dft", "known_error": "In our tests on ten faces, ionisation energies were on average 0.4 eV off in HSE06 and 0.8 in r²SCAN, and up to 1.1 and 1.7 too low (MgO), and seven faces' affinities 0.3 and 0.4 eV off on average, and up to 0.9 and 1.2; the surface energy is untested."}, "notes": ["The cut breaks 13.0 Ag–O (2.28 to 2.36 Å) bonds per nm², besides 6.5 Ag–Ag (2.95 Å) and 6.5 Ag–O (2.69 Å) contacts, for the two new faces together.", "The slab is bare and stoichiometric. A learned potential (PET-OMat) chose its cut and starting positions, from which r²SCAN relaxed it, with its middle held. A reconstruction may have been missed.", "The remaining notes are on the crystal's structure and ground state.", "r²SCAN puts Cu's and Ag's filled d levels too high, so such a compound's gap is typically 0.8 to 1.5 eV too narrow, and can close."], "caution": "The crystal's structure or ground state is in some doubt; see the notes after the results.", "structure": {"cell": {"a": 9.841, "b": 6.78, "c": 5.134}, "sites": [["Ag", "8b", 0.1498, 0.093, 0], ["Ge", "4a", 0, 0.3605, 0.502], ["O", "4a", 0, 0.4026, 0.1563], ["O", "8b", 0.1485, 0.2372, 0.5809]], "relaxed_in": "r²SCAN", "starting_structure": "a calculated one from the Open Quantum Materials Database", "slab": {"atoms": 36, "thickness_A": 16.8, "surface_cell": {"a": 5.13, "b": 5.98, "gamma": 90.0}}}, "values": {"surface_energy_J_per_m2": 0.6, "ionisation_energy_eV": 6.34, "electron_affinity_eV": 6.04, "ionisation_energy_hse06_eV": 7.05, "electron_affinity_hse06_eV": 5.8, "gap_at_face_eV": 0.3, "tensile_surface_stress_averaged_over_directions_N_per_m": -0.5, "outer_atoms_move_out_from_slab_middle_A": {"Ag": -0.53}}, "ground_state": {"method": "r²SCAN", "program": "dft", "energy_above_hull_meV_per_atom": 41, "magnetic_order": "none"}, "notes_on_the_results": {"notes": ["The remaining notes are on the crystal's structure and ground state.", "Another structure of this formula, one from the Materials Project in space group P2_12_12_1, lies 26 meV per atom below the crystal."]}, "run_times": {"this_property": ["The learned potential PET-OMat, first guess at the structure, which DFT may not use (12 atoms): 14 s on 4 vCPUs (AMD EPYC).", "The learned potential PET-OMat, screening and relaxations of candidate slabs, 2 runs (at most 128 atoms): 1.7 min (1 face) and 12 min (12 faces) on 16 vCPUs.", "r²SCAN relaxation in a fixed cell, 4 runs (20 k-points, cell with vacuum): from 28 s (36 atoms, 6 steps) to 80 s (60 atoms, 8 steps) on 16 vCPUs (Intel Xeon), summing to 3.9 min.", "r²SCAN single point, 4 runs (30 k-points, cell with vacuum): from 10 s (24 atoms) to 46 s (36 atoms) on 16 vCPUs, summing to 2.0 min.", "r²SCAN single point, 4 runs: from 12 s (24 atoms, 12 k-points, cell with vacuum) to 18 s (36 atoms, 12 k-points, cell with vacuum) on 4 vCPUs (AMD EPYC), summing to 60 s.", "r²SCAN single point with band energies, 2 runs (30 k-points, cell with vacuum): 37 s (36 atoms, bands at 28 k-points) and 98 s (60 atoms, bands at 22 k-points) on 16 vCPUs.", "r²SCAN single point with band energies, 2 runs (12 atoms, bands at 1 k-point): 7 s (90 k-points) and 9 s (126 k-points) on 4 vCPUs (AMD EPYC).", "HSE06 single point with band energies (12 atoms, 90 k-points, bands at 1 k-point): 32 s on 16 vCPUs (Intel Xeon).", "HSE06 single point, 2 runs (12 k-points, cell with vacuum): 59 s (24 atoms) and 2.0 min (36 atoms) on 16 vCPUs (Intel Xeon).", "Together these used 6.9 vCPU-hours.", "These runs were for 2 cuts of its faces together."]}}